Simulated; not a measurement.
{"step": "CH3N(CH3)CH2C(CH2)O* + O* → CH3N(CH2)CH2C(CH2)O* + OH*", "face": "Cu(111)", "about": "Part of a network of reactions for the thermal atomic layer deposition of Cu on itself. The slab was cut from the crystal at rev-vdW-DF2's lattice (a = 3.608 Å), and is 6.2 Å thick, with its lowest 50% of atoms held. In rev-vdW-DF2's tests of this slab with Cl, CO and an adatom, a finer k-mesh than the energies' moved an energy of adsorption by up to 0.02 eV (1.4%), a wider cell (where the site was the same) by 0.03 eV (2.2%), and more held layers by 0.04 eV (3.0%), where the percentages are of those energies' mean size.", "method": "Plane-wave PAW DFT in our DFT code. rev-vdW-DF2 made the structures and vibrations, from starts that learned potentials proposed, and r²SCAN+rVV10, optB88-vdW and RPBE are single points on those structures. optB88-vdW is close kin to rev-vdW-DF2, so their agreement shows little, and RPBE has no dispersion, so it binds large fragments too weakly. A star marks what is adsorbed. Each fragment is alone in its cell on a clean face, where a film that grows is crowded and rough. Energies are electronic, with no zero-point energy unless they say so. The slab is Cu64, with its lowest 32 atoms held, in a cell of 0.90 nm² by 25 Å, with a dipole correction. Its k-mesh is 2×2 shifted for structures and 4×4 shifted for energies, which are extrapolated from a Gaussian smearing of 0.2 eV. Each energy had a search for lower electronic states. rev-vdW-DF2's also tested for a magnet, and the other methods have spin only where it found one. Wavenumbers are with the slab held still, so by the reduced mass the stretch of a bond to one of its atoms is too low, by up to about half where that atom is much the lighter. Reactants and products are each at their lowest found, and apart, from runs that aren't among those timed here. Atoms count as bonded within 1.22 times the sum of their covalent radii plus 0.1 Å, and hollows of different stacking aren't told apart.", "search": "The learned potential PET-MAD began 18 scans and 40 guesses with the bonds half made, and refined the lowest, which it also tried at 24 other places. Another learned potential climbed from 32 copies of the lowest tops. DFT tried 4 of the lowest paths, and a lower one may exist. Moves between sites and conformers are taken to be faster than the step. One calculator jumped between all these structures, which is the likely cause of any warning on its trajectory's energy.", "known_errors": ["Against 15 barriers of small molecules on Ru, Rh, Ir and NiAl, derived from measurements (three are those of functionals that match molecular beams, one of them RPBE), the mean absolute error was 0.41 eV (46% of the mean size) in rev-vdW-DF2, 0.50 (55%) in r²SCAN+rVV10, 0.35 (39%) in optB88-vdW and 0.16 (18%) in RPBE. On average rev-vdW-DF2 put the 7 from the gas 0.56 eV (77%) too low, the 5 splittings on the surface 0.29 eV (31%) too low and the 3 recombinations 0.28 eV (22%) too high. In rev-vdW-DF2, 29 differences between them of over 0.2 eV (0.87 on average) were 58% off, and 86% had the right sign. So rev-vdW-DF2 missed our pass mark (0.2 eV and 25%, with differences under 50% off and 85% right in sign). RPBE met it. Trends between faces are barely tested. No measured case had a halogen, a precursor or a large ligand, or was on Mo or a silicide.", "A random 162 steps were searched again on PET-MAD alone, about three times as hard and from another seed. In rev-vdW-DF2 its top was over 0.1 eV lower (about 14% of a typical barrier) in 24, and that much higher in 11. Only 10 of the lower ones were converged saddles that lead to the products, and those were at most 0.5 eV lower.", "As a test of the program alone, VASP made r²SCAN+rVV10 single points on the same structures for 1099 steps of smaller fragments without spin. Its barriers differed from our DFT code's by a mean 0.004 eV (0.6% of their mean size), and by at most 0.03."], "outcome": "The top is a saddle that was converged on DFT's forces, with a negative curvature along its mode. DFT relaxations from its two sides gave the structures before and after it. Those could stop at 0.05 eV/Å, so either may be a shelf and no true minimum.", "top_above_the_reactants_eV": {"rev-vdW-DF2": 1.08, "r²SCAN+rVV10": 1.1, "optB88-vdW": 1.15, "RPBE": 1.27, "range": "0.19 eV, 17% of their mean size (0.07 eV without RPBE)"}, "reaction_energy_eV": {"rev-vdW-DF2": 0.16, "r²SCAN+rVV10": 0.07, "optB88-vdW": 0.22, "RPBE": 0.36, "range": "0.29 eV, 143% of their mean size (0.15 eV without RPBE)", "signs": "agree"}, "rates": {"about": "By transition-state theory, at kT/h over the highest in free energy of the top and the two sides, with no tunnelling, diffusion or count of equivalent paths. Where two fragments meet, a constant is per site, and is to be multiplied by both coverages. The adsorbate's atoms vibrate harmonically on a rigid slab, with imaginary modes and those under 50 cm⁻¹ raised to that, which understates the entropy of what is loosely bound.", "°C": [200, 300, 400], "forward": {"rev-vdW-DF2_zero_point_change_to_the_top_eV": -0.16, "rev-vdW-DF2_prefactor_over_the_top_at_300_°C_per_s": "1.8e+12", "log10_rate_constant_per_s": {"rev-vdW-DF2": [2.4, 4.2, 5.4], "r²SCAN+rVV10": [2.2, 4.0, 5.3], "optB88-vdW": [1.6, 3.5, 4.9], "RPBE": [0.4, 2.5, 4.0], "range": [2.0, 1.7, 1.4], "range_without_RPBE": [0.8, 0.7, 0.5]}}, "backward": {"rev-vdW-DF2_zero_point_change_to_the_top_eV": -0.1, "rev-vdW-DF2_prefactor_over_the_top_at_300_°C_per_s": "3.4e+12", "log10_rate_constant_per_s": {"rev-vdW-DF2": [3.8, 5.4, 6.4], "r²SCAN+rVV10": [2.7, 4.4, 5.6], "optB88-vdW": [3.7, 5.3, 6.3], "RPBE": [3.9, 5.4, 6.4], "range": [1.2, 1.0, 0.8], "range_without_RPBE": [1.1, 1.0, 0.8]}}}, "in_rev-vdW-DF2": {"apart": {"CH3N(CH3)CH2C(CH2)O*": "C to 1 Cu (×2); O to 1 Cu; N to 1 Cu", "O*": "O to 3 Cu", "CH3N(CH2)CH2C(CH2)O*": "C to 1 Cu (×3); O to 1 Cu; N to 1 Cu", "OH*": "O to 3 Cu"}, "along_the_path": {"before": {"eV_against_the_top_on_the_structures_mesh": -1.23, "parting_C10–H12_Å": 1.1, "forming_H12–O18_Å": 2.14, "bonded": "C to 2 Cu; C to 1 Cu; O to 2 Cu; N to 1 Cu; O to 3 Cu"}, "top": {"eV_against_the_top_on_the_structures_mesh": 0.0, "parting_C10–H12_Å": 1.44, "forming_H12–O18_Å": 1.22, "bonded": "C to 1 Cu (×3); O to 2 Cu (×2); N to 1 Cu"}, "after": {"eV_against_the_top_on_the_structures_mesh": -0.68, "parting_C10–H12_Å": 2.69, "forming_H12–O18_Å": 0.97, "bonded": "C to 1 Cu (×3); O to 2 Cu (×2); N to 1 Cu"}}, "at_the_top": {"bonds_to_the_slab_Å": {"C1–Cu(s)": [2.25], "C4–Cu(s)": [2.28], "O5–Cu(s)": [2.1, 2.23], "N9–Cu(s)": [2.13], "C10–Cu(s)": [2.35], "O18–Cu(s)": [1.91, 1.93]}, "own_bonds_Å": {"C1–C4": 1.41, "C4–O5": 1.32, "C4–C6": 1.51, "C6–N9": 1.49, "N9–C10": 1.49, "N9–C14": 1.48, "H12–O18": 1.22}, "bader_charge_e": -1.42, "bader_charges_e": {"C1": -0.19, "C4": 0.62, "O5": -1.11, "C6": 0.3, "N9": -0.92, "C10": -0.02, "C14": 0.28, "O18": -1.05}, "work_function_eV": {"clean": 5.02, "with_it": 4.05}, "d_band_centre_of_the_bonded_atoms_when_clean_eV": -2.44, "largest_move_of_a_slab_atom_Å": 0.15, "wavenumbers_cm-1": "1413i 83 94 124 153 183 199 222 235 270 300 313 353 371 397 457 459 519 551 596 640 750 806 854 862 930 961 995 1004 1064 1115 1144 1209 1241 1253 1284 1305 1345 1372 1396 1405 1432 1439 1441 1457 2846 2867 2886 2933 2986 2989 2997 3040 3096", "structure_Å": "C1 0.00 0.00 2.06; H2 0.01 -0.98 2.53; H3 0.96 0.54 2.04; C4 -1.17 0.78 2.14; O5 -1.20 2.03 1.73; C6 -2.36 0.21 2.88; H7 -2.41 0.71 3.87; H8 -2.16 -0.86 3.06; N9 -3.70 0.30 2.23; C10 -4.31 1.66 2.33; H11 -3.53 2.42 2.21; H12 -5.63 1.52 1.79; H13 -4.72 1.82 3.36; C14 -4.57 -0.68 2.92; H15 -5.59 -0.59 2.54; H16 -4.20 -1.69 2.76; H17 -4.59 -0.46 4.01; O18 -6.72 1.13 1.39; Cu(s) -1.02 -0.14 0.06; Cu(s) -2.32 2.24 -0.03; Cu(s) 0.20 2.29 0.01; Cu(s) -3.60 -0.07 0.14; Cu(s) -4.85 2.25 0.13; Cu(s) -6.23 -0.11 0.00; Cu(s) -7.49 2.26 0.06"}}, "run_times": ["a search for a fragment's poses with the learned potential PET-MAD (81 atoms): 774 s on 16 vCPUs (Intel Xeon).", "a search for a step's saddles with the learned potential PET-MAD (82 atoms): 959 s on 16 vCPUs (AMD EPYC).", "rev-vdW-DF2 search for a saddle and its ends in our DFT code, with the learned potential PET-MAD choosing the steps, 2 runs (82 atoms): 296 to 1,033 s each on 16 vCPUs (AMD EPYC).", "rev-vdW-DF2 relaxation of a slab in our DFT code (64 atoms): 33 s on 16 vCPUs (AMD EPYC).", "rev-vdW-DF2 single point on a slab in our DFT code, with a search for lower electronic states, 3 runs (64 to 82 atoms): 22 to 550 s each on 16 vCPUs (AMD EPYC).", "r²SCAN+rVV10 single point on a slab in our DFT code, with a search for lower electronic states, 2 runs (64 to 82 atoms): 210 to 368 s each on 16 vCPUs (AMD EPYC).", "optB88-vdW single point on a slab in our DFT code, with a search for lower electronic states, 2 runs (64 to 82 atoms): 73 to 187 s each on 16 vCPUs (Intel Xeon).", "RPBE single point on a slab in our DFT code, with a search for lower electronic states, 2 runs (64 to 82 atoms): 50 to 116 s each on 16 vCPUs (AMD EPYC).", "searches for saddles and their ends with a learned potential, and not DFT (82 atoms): 50 s on one shared H100.", "rev-vdW-DF2 force constants of an adsorbate by finite differences in our DFT code, 3 runs (82 atoms): 490 to 670 s each on 16 vCPUs (AMD EPYC)."]}